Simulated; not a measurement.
{"formula": "AgHgPS4", "space_group": "Pc", "property": "electric field gradients and quadrupole couplings", "method": {"name": "r²SCAN", "program": "dft", "known_error": "These runs use's own PAW data, which differ from the ground state's."}, "notes": ["The gradients are for atoms at rest. Vzz is the tensor's principal value of largest size. A coupling is the size of eQVzz/h, for the isotope's tabulated quadrupole moment Q (Stone, IAEA, INDC(NDS)-0833, 2021). A site's number counts its element's sites in the structure's order.", "Spin–orbit coupling is left out, which can move the gradients at and beside Hg. In our tests it moved some heavy elements' by next to nothing, and Bi's in Bi₂Se₃ by over half.", "We haven't compared a gradient at Hg with measurement, so the known error doesn't cover it.", "The remaining notes are on the crystal's structure and ground state.", "r²SCAN puts Cu's and Ag's filled d levels too high, so such a compound's gap is typically 0.6 to 1.1 eV too narrow, and can close."], "values": {"sites": {"Ag": {"Vzz_1e21_V_per_m2": 3.9, "asymmetry": 0.2}, "Hg": {"Vzz_1e21_V_per_m2": 8.92, "asymmetry": 0.2, "Vzz_axis": "at 55° to its shortest bond (to S)", "isotope": "201Hg", "quadrupole_coupling_size_MHz": 83.5, "highest_NQR_line_MHz": 42.0}, "P": {"Vzz_1e21_V_per_m2": -0.33, "asymmetry": 0.36}, "S1": {"Vzz_1e21_V_per_m2": 16.7, "asymmetry": 0.43, "isotope": "33S", "quadrupole_coupling_size_MHz": 27.9, "highest_NQR_line_MHz": 14.4}, "S2": {"Vzz_1e21_V_per_m2": 16.4, "asymmetry": 0.58, "isotope": "33S", "quadrupole_coupling_size_MHz": 27.4, "highest_NQR_line_MHz": 14.5}, "S3": {"Vzz_1e21_V_per_m2": 16.5, "asymmetry": 0.61, "isotope": "33S", "quadrupole_coupling_size_MHz": 27.7, "highest_NQR_line_MHz": 14.7}, "S4": {"Vzz_1e21_V_per_m2": 17.5, "asymmetry": 0.42, "isotope": "33S", "quadrupole_coupling_size_MHz": 29.3, "highest_NQR_line_MHz": 15.1}}}, "structure": {"cell": {"a": 6.32, "b": 6.486, "c": 9.835, "beta": 129.13}, "sites": [["Ag", "2a", 0, 0.1379, 0], ["Hg", "2a", 0.2457, 0.3156, 0.745], ["P", "2a", 0.49, 0.1839, 0.4963], ["S", "2a", 0.1302, 0.3091, 0.2832], ["S", "2a", 0.4294, 0.1193, 0.0261], ["S", "2a", 0.6225, 0.3478, 0.7172], ["S", "2a", 0.7762, 0.2148, 0.4602]], "relaxed_in": "r²SCAN", "starting_structure": "a calculated one from the Open Quantum Materials Database"}, "ground_state": {"method": "r²SCAN", "program": "dft", "energy_above_hull_meV_per_atom": 0, "magnetic_order": "none"}, "run_times": {"this_property": ["r²SCAN single point with electric field gradients (14 atoms, 120 k-points): 27 s on 4 vCPUs (Intel Xeon)."]}}